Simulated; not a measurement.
{"formula": "Tl3Ho2ScS6", "space_group": "C2/m", "property": "relaxed structure and formation energy", "method": {"name": "r²SCAN+rVV10", "program": "our DFT code"}, "notes": ["A learned potential took the relaxation's first steps, and DFT finished it. No distortion of lower symmetry was looked for, except any that an order of spins or orbitals brings, so the crystal may be unstable against one.", "The values with spin–orbit coupling rest on a further run, with no atom moved. All the others leave it out. In our tests on six compounds, our DFT code and VASP differed by 0.01 eV per atom on average in the coupling's effect on the formation energy.", "The hull is built from a list of measured and predicted phases of these elements, in the same method. Most of those were relaxed by a learned potential and then loosely by DFT, which in a few left the potential's cell as it was.", "A label such as Tl1 counts that element's sites, in the structure's order.", "Our list of phases has no other structure of this formula, so none was compared.", "Ho is calculated as trivalent, with its 4f electrons held in the core, so their moment and levels are left out. Its PAW file is pslibrary's, regenerated with an added f projector that was set by agreement with VASP.", "Holding 4f in the core leaves false steps in formation energy from one lanthanide to the next. The energy above the hull mostly cancels these steps. A frozen 4f shell overstates the lanthanides' contraction. In our r²SCAN tests against measured cells, insulators' volumes were typically 2% too large with Pr or Nd and 1 to 2% too small with Dy to Tm, against 0.5% too large with Y, La or Lu.", "The gap in r²SCAN+rVV10 is typically 20 to 30% too narrow, by our tests.", "With spin–orbit coupling a gap in r²SCAN+rVV10 is usually too narrow, so it needn't be nearer the real one than the gap without.", "Its values with spin–orbit coupling are our DFT code's without it, plus the changes that VASP finds in r²SCAN, since our DFT code can't add it with our PAW files that hold 4f electrons in the core."], "values": {"formation_energy_eV_per_atom": -1.69, "energy_above_hull_meV_per_atom": 6, "band_gap_eV": 1.43, "gap_is_direct": false, "least_direct_gap_eV": 1.95, "density_g_per_cm3": 6.66, "volume_Å3_per_atom": 24.54, "magnetic_order_without_4f_moments": "none", "formation_energy_with_spin_orbit_eV_per_atom": -1.656, "band_gap_with_spin_orbit_eV": 1.32, "least_direct_gap_with_spin_orbit_eV": 1.76, "dimensions_of_bonding": 3, "is_polar": false, "nearest_neighbours_Å": {"Sc–S": 2.61, "Ho–S": 2.71, "Tl–S": 3.17}, "neighbours": {"Tl1": "6 S (4 at 3.17 and 2 at 3.24 Å)", "Tl2": "6 S (4 at 3.17 and 2 at 3.24 Å)", "Ho": "6 S (2 at 2.71 and 4 at 2.72 Å) [HoS₆ octahedron, angles 84 to 94°]", "Sc": "6 S (4 at 2.61 and 2 at 2.63 Å) [ScS₆ octahedron]", "S1": "1 Sc at 2.63 Å, 2 Ho at 2.72 Å and 3 Tl (2 at 3.17 and 1 at 3.24 Å)", "S2": "1 Sc at 2.61 Å, 2 Ho at 2.71 and 2.72 Å and 3 Tl (2 at 3.17 and 1 at 3.24 Å)"}, "shortest_distances_of_other_pairs_Å": {"Tl–Tl": 3.87, "Ho–Ho": 3.9, "Ho–Sc": 3.9}, "lowest_mixture_of_other_formulas": [{"formula": "TlHoS2", "space_group": "R-3m", "share_of_atoms": 0.667, "formation_energy_eV_per_atom": -1.741, "structure_is_from": "the Materials Project"}, {"formula": "TlScS2", "space_group": "P6_3/mmc", "share_of_atoms": 0.333, "formation_energy_eV_per_atom": -1.608, "structure_is_from": "the Materials Project"}], "energy_above_that_mixture_meV_per_atom": 6}, "structure": {"cell": {"a": 6.758, "b": 11.698, "c": 7.782, "beta": 106.82}, "sites": [["Tl", "2a", 0, 0, 0], ["Tl", "4g", 0, 0.331, 0], ["Ho", "4h", 0, 0.1666, 0.5], ["Sc", "2d", 0, 0.5, 0.5], ["S", "4i", 0.244, 0, 0.6981], ["S", "8j", 0.226, 0.3393, 0.6949]], "relaxed_in": "r²SCAN+rVV10", "before_relaxation": {"source": "a calculated one from the Alexandria database", "space_group": "C2/m", "cell": {"a": 6.836, "b": 11.833, "c": 7.846, "beta": 106.87}, "sites": [["Tl", "2a", 0, 0, 0], ["Tl", "4g", 0, 0.3317, 0], ["Ho", "4h", 0, 0.1666, 0.5], ["Sc", "2d", 0, 0.5, 0.5], ["S", "4i", 0.2434, 0, 0.6959], ["S", "8j", 0.2252, 0.3393, 0.6932]]}}, "notes_on_the_results": {"notes": ["Through its 6 S, each Tl shares edges with 6 Tl, 4 Ho and 2 Sc, and corners with 4 Ho and 2 Sc. Through its 6 S, Ho shares edges with 6 Tl, 3 Ho and 3 Sc, and corners with 6 Tl. Through its 6 S, Sc shares edges with 6 Tl and 6 Ho, and corners with 6 Tl.", "The formation energy is relative to hcp Tl, hcp Ho (taken without spin, though weak 5d moments would lower that metal by about 20 meV per atom in r²SCAN with 4f frozen), hcp Sc (ferromagnetic in r²SCAN+rVV10, unlike the real metal; the moments lower that metal by about 40 meV per Sc atom) and orthorhombic S₈.", "No moments survive from a start with parallel spins.", "The band gap is indirect, from the zone-boundary point k = (0, 0, 0.5) to the zone-boundary point k = (0, 1, 0). The least direct gap lies at the zone-boundary point k = (0, 0, 0.5). Here k is in the reciprocal axes of the conventional cell.", "In VASP's r²SCAN, the gap with spin–orbit coupling is 1.37 eV, against 1.48 eV without it. Its band edges weren't searched for again with spin–orbit coupling, so its gap with that may be too wide."], "on_the_method": {"known_error": "On compounds with a large volume per atom in our tests, it missed measured formation enthalpies by 0.06 eV per atom and volumes by 1.7% on average. Its competing phases and elements may have used any of our builds. Put on one zero, their energies agreed within 0.13 meV per atom in nine of ten, but about one magnetic run in fifty ended in another state."}}, "run_times": {"relaxation_and_ground_state": ["The learned potential PET-OMat, first guess at the structure, which DFT may not use (12 atoms): 10 s on 4 vCPUs (Intel Xeon).", "Our DFT code, r²SCAN+rVV10 single point (12 atoms, 32 k-points, spin-polarised): 33 s on 4 vCPUs (Intel Xeon).", "Our DFT code, r²SCAN+rVV10 relaxation, 2 runs (12 atoms): 11 s (32 k-points, 6 steps) and 29 s (180 k-points, 3 steps) on 16 vCPUs (Intel Xeon).", "Our DFT code, r²SCAN+rVV10 single point with band energies, 2 runs (12 atoms, 32 k-points): 10 s (bands at 51 k-points) and 12 s (bands at 76 k-points) on 16 vCPUs (Intel Xeon)."]}}